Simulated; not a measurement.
{"formula": "K3(CO3)F", "space_group": "R-3c", "property": "point defect", "of": {"defect": "interstitial K"}, "method": {"name": "r²SCAN supercell at one k-point, searched from several starting structures in PBEsol, relaxed in VASP, given its energies by single points in our DFT code, corrected for its size, and set against HSE06's band edges", "program": "VASP 6.6.1 for the supercells' structures, with our DFT code for their energies, our DFT code for the band edges and the permittivity, and pydefect 0.10.1 for the correction", "known_error": "This sort of defect wasn't checked systematically, but donors' levels deeper than 0.1 eV were 0.4 eV from measured ones on average, and anion vacancies' 0.6 eV; formation energies were 0.5 eV off for Schottky and Frenkel pairs, nearly all in halides, and a like calculation of neutral oxygen vacancies was 0.8 eV off. All those tests but the oxygen vacancies' had VASP's energies for the supercells, and not our DFT code's. The cells weren't relaxed again in our DFT code, which would usually change the energies only slightly. A capture's relaxation and emission peak are more sensitive to that."}, "notes": ["Charges from +1 to −1 were calculated, in a supercell of 64 atoms whose images lie 10.1 Å apart. There, at one mean-value k-point, away from Γ, VASP relaxed seven defect structures with PBEsol, and then, with r²SCAN, the best at each charge that the defect held. A relaxation stops, often at its first step in the second functional, once it is predicted to gain under 4 meV more in the first or 8 meV in the second, and that gain is counted. One that runs out of steps may have up to 50 meV left. The size correction (after Kumagai and Oba) uses a static permittivity of 6.0 to 6.6 by axis.", "Only its likeliest places were calculated, so a lower one may have been missed. Only the nearest neighbours are listed, so longer bonds may be left out. HSE06 often makes so wide a gap too narrow, by a few tenths of an eV or, in the widest, by over 2 eV, so levels may lie further from one edge or both than is given, and one just inside the true gap may be missed. The edges' error also passes into the formation energies of charged states, and of those with a shallow or localised carrier.", "The remaining notes are on the crystal's structure and ground state.", "The gap in r²SCAN is typically 20 to 30% too narrow, by our tests."], "caution": "Some of these results are doubtful; see the notes after them.", "values": {"host_band_gap_eV": 5.87, "stable_charges": [1, 0], "further_charges_may_be_stable": true, "transition_levels": [{"charges": "+1/0", "above_valence_band_eV": 5.1, "below_conduction_band_eV": 0.77}], "formation_energy_with_fermi_level_at_valence_band_top_eV": {"+1": -2.21, "0": 2.9}, "formation_energy_with_fermi_level_in_mid_gap_eV": 0.73, "growth_for_these_energies": {"favours_the_defect": "most", "chemical_potentials_from_elements_at_0_K_eV": {"K": 0.0}, "in_equilibrium_with": ["elemental K"]}, "opposite_growth": {"chemical_potentials_from_elements_at_0_K_eV": {"K": -2.98}, "in_equilibrium_with": ["O₂ gas at 1000 K and 1 bar", "solid K₂CO₃ from the Materials Project", "solid K₂C₂O₅ from our own calculations"], "adds_to_formation_energy_eV": 2.98}, "unpaired_electrons": {"+1": 0, "0": 1}, "capture_of_a_carrier": {"charge_before": 0, "captures": "hole", "zero_phonon_line_eV": 5.1, "relaxation_energy_eV": null, "mean_phonon_energy_meV": null, "huang_rhys_factor": null, "classical_barrier_to_nonradiative_capture_eV": null, "emission_peak_if_radiative_eV": null, "emission_width_at_300_K_eV": null}}, "structure": {"cell": {"a": 7.421, "c": 16.106}, "sites": [["K", "18e", 0.4305, 0, 0.25], ["C", "6a", 0, 0, 0.25], ["O", "18e", 0.8254, 0, 0.25], ["F", "6b", 0, 0, 0]], "relaxed_in": "r²SCAN", "starting_structure": "a measured one from the Crystallography Open Database"}, "ground_state": {"method": "r²SCAN", "program": "our DFT code", "energy_above_hull_meV_per_atom": 3, "magnetic_order": "none"}, "notes_on_the_results": {"notes": ["Aligned by the mean electrostatic potential, HSE06's valence-band top lies 0.89 eV below r²SCAN's, and its conduction-band bottom 0.30 eV above r²SCAN's, whose gap is 4.68 eV with the supercell's settings. Unless it is said below, a deep level stays put while those edges move, so its depth changes by that edge's shift.", "The formation energies and levels are from single points in our DFT code with r²SCAN, at the same k-point, on the structures that VASP relaxed: the perfect cell's and the defect's at charges of +1, 0 and −1. The elements' energies are our DFT code's too, as the chemical potentials are. The structures, the spins, the orbitals that decide which states count and the relaxation that follows a capture are VASP's. So are r²SCAN's own gap and band edges above, and the energy by which the perfect crystal traps a carrier, which therefore compares only roughly with the energies here.", "At a charge of +1, it has 1 F at 2.43 Å, 1 C at 2.49 Å, 6 O at 2.75 to 2.79 Å and 3 K at 2.93 Å, and 3 K atoms have moved 0.7 to 0.8 Å away from it. At a charge of 0, with one unpaired electron and 45% of the atoms' spin on one C, it has 1 F at 2.48 Å, 1 C at 2.53 Å, 6 O at 2.58 to 2.97 Å and 3 K at 2.92 Å, and one C atom has moved 0.7 Å away from it. At a charge of −1, it has 3 O at 2.49 Å, 1 F at 2.53 Å, 1 C at 2.58 Å and 3 K at 2.89 to 2.93 Å, and one C atom has moved 0.9 Å away from it.", "These energies put the crystal 3 meV per atom above its competing phases of other formulas, which is within the functional's error, so it is taken as level with them, which narrows the chemical potentials' range or fixes them.", "At a charge of 0 the defect can capture a hole from the valence-band top, which frees 5.10 eV. The energy that the atoms then give to phonons is too sensitive to the small forces that were left on the initial structure, so it isn't given, and nor is what follows from it. Any error in HSE06's gap passes into these energies. The hole is taken from its band's edge, though by this method it first traps itself in this crystal, by 1.06 eV, which would lower the zero-phonon line by as much.", "At a charge of −1 the defect has more electrons than its kind usually holds. The extra electrons may be trapped on the host's atoms beside it, and no run shows whether they would be lower if trapped far away.", "A charge more negative than 0 would be unusual for this defect, and isn't counted. Whether a charge more negative than 0 is stable isn't known, since that turns on an energy that this method can't give.", "These numbers aren't settled, and are only for information. With the Fermi level at the valence-band top, the formation energy came out at 8.58 eV at a charge of −1. Counted from the valence-band top, the runs put the level (0/−1) at 5.68 eV.", "F₂ and O₂ are taken as no richer than at 1000 K and 1 bar, and all else is at 0 K. With the Fermi level less than 2.21 eV above the valence-band top its energy is below zero, so it would form until it had pushed the Fermi level back."]}, "run_times": {"this_property": ["Our DFT code, r²SCAN single point (16 atoms, 50 k-points): 9 s on 4 vCPUs (AMD EPYC).", "Our DFT code, HSE06 single point (16 atoms, 3×3×3 k-mesh): 16 s on 16 vCPUs (AMD EPYC).", "Our DFT code, r²SCAN single point with band energies (16 atoms, 80 k-points, bands at 4 k-points): 12 s on 4 vCPUs (AMD EPYC).", "Our DFT code, r²SCAN DFPT Γ-point phonons, permittivity and Born charges with their ground state (16 atoms, 50 k-points, further k-points of its own for the field's response): 29 s on 16 vCPUs (AMD EPYC).", "pydefect, finite-size charge corrections, 9 runs: 2 to 3 s each on 4 vCPUs (Intel Xeon), summing to 20 s.", "Our DFT code, r²SCAN single point, 4 runs (1 k-point): from 15 s (64 atoms) to 29 s (65 atoms, spin-polarised) on 4 vCPUs (Intel Xeon), summing to 79 s.", "Its runs, timed or not, include those on the perfect crystal, and any on an element, but not those behind its hull of competing phases."]}}